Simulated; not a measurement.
{"formula": "CuRh2S4", "space_group": "Fd-3m", "property": "optical response and colour of a metal", "method": {"name": "r²SCAN", "program": "dft", "known_error": "In our tests on 21 metals, its reflectance near 633 nm missed the measured one by 4 percentage points in the median, but by 19 to 28 in copper, TiN and AuAl₂, and in an earlier test by 38 in VN."}, "notes": ["The spectrum is that of independent particles, without local fields or spin–orbit coupling. The free electrons' damping isn't calculated, but taken as 0.1 eV. The transitions between bands are smeared by 0.1 eV, and their lifetimes, which would smooth peaks and dips, are left out.", "A reflectance is a flat surface's at normal incidence, and the colour is that of its mirror reflection in daylight. They and ε are means over polarisations. The film is free-standing and has that mean ε, and the sunlight is AM1.5G. The sphere is far smaller than the wavelength, and a value for a range is a mean over photon energy.", "The lowest plasmon is taken as the first energy at which ε₁ rises through zero with an ε₂ under 2, or under 5 if that zero is sharp. The strongest peak of energy loss can lie far higher. Over 8 eV ε₁ often grazes zero, so the plasmon can be many eV wide, and another zero could have counted. Its energy hasn't been tested against measurement."], "structure": {"origin_choice": 2, "cell": {"a": 9.804}, "sites": [["Cu", "8a", 0.125, 0.125, 0.125], ["Rh", "16d", 0.5, 0.5, 0.5], ["S", "32e", 0.2588, 0.2588, 0.2588]], "relaxed_in": "r²SCAN", "starting_structure": "a measured one from the Crystallography Open Database"}, "values": {"unscreened_plasma_energy_of_free_electrons_eV": 1.88, "lowest_plasmon_eV": 21.17, "interband_onset_eV": null, "reflectance_percent": {"450 nm": 47, "550 nm": 41, "633 nm": 41, "650 nm": 41}, "permittivity_at_633_nm": {"ε1": 13, "ε2": 12}, "interband_ε2": {"0.5 eV": 22, "0.75 eV": 12, "1 eV": 2.8, "1.25 eV": 3.0, "1.5 eV": 8.0, "2 eV": 12, "3 eV": 15, "5 eV": 4.5}, "colour_CIELAB": {"L*": 71, "a*": 1, "b*": -7, "C*": 7}, "sunlight_absorbed_by_an_opaque_piece_percent": 60, "daylight_through_a_10_nm_film_percent": 30, "absorption_of_a_small_sphere_in_water_um2_per_um3": {"400 to 700 nm": 11, "700 to 1350 nm": 3.4}, "mean_interband_ε2_from_800_to_2500_nm": 8.0}, "ground_state": {"method": "r²SCAN", "program": "dft", "energy_above_hull_meV_per_atom": 0, "magnetic_order": "none"}, "notes_on_the_results": {"notes": ["The DFT code found the electrons' ground state again for the spectrum, with its own PAW datasets, at the structure that an earlier build had relaxed. The spectrum's ε₁ includes, at each photon energy, the part from the empty bands above those that are summed, and from the atoms' cores where their datasets allow that.", "The mean ε₁ first rises through zero at 0.89 eV, but with an ε₂ of 5.6 that is too damped to count as a plasmon. The lowest zero that is sharp, or has little loss, is the plasmon at 21.17 eV.", "Up to 8 eV, the mean ε₂ of the transitions between bands has local peaks of 20 at 2.6 eV and 7.2 at 5.8 eV. It is already over 1 at 0.3 eV, the lowest energy that is looked at, so no onset is given. A clear window, in which it stays under 1 just above the plasmon, is looked for only where the plasmon lies under 5 eV.", "Between 0.5 and 5 eV, a small sphere of it in water absorbs with its most prominent peak at 4.89 eV, where its cross-section for each volume is 72 μm² per μm³ and ε is −0.29 + 5.2i. The sphere's plasmon needs ε₁ near −3.5 and a small ε₂."]}, "run_times": {"this_property": ["r²SCAN single point with independent-particle optics (14 atoms, 7×7×7 k-mesh, 91 empty bands, k·p interpolation between the k-points): 34 s on 16 vCPUs (Intel Xeon)."]}}